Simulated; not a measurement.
{"material": "amorphous Ge₃₈B₃₄Si₂₈ oxide", "family": "silicate glasses and oxynitrides", "design": {"base": "Si", "second": "Ge", "second_percent": 38, "third": "B", "third_percent": 34, "fourth": null, "fourth_percent": 0, "nitrogen": 0}, "nominal_atomic_percent": {"B": 12.01, "Ge": 13.43, "O": 64.66, "Si": 9.89}, "method": "One cell of this glass, which learned potentials quenched from the melt and DFT then relaxed. One cell's values scatter about the glass's. Springs kept the hot anions from pairing. So fast a quench leaves more disorder than a real glass has, and the composition may really crystallise or unmix. VASP then calculated the cells in r²SCAN+rVV10 at one k-point, without spin. A cell counts as relaxed if no force is over 0.15 eV/Å. A learned potential proposes how the ions follow a strain or a field, and directions in which it slides are pinned. That can leave one cell's modulus a fifth too high. The moduli are Voigt's averages, an upper bound. Neighbours are counted within 1.32 times the cation's usual distance to its three nearest anions, and their means are over the cations. The mean bond length averages each kind of bond's median. The formation energy is from the elements' crystals and molecules, whose runs had their own cutoff and k-meshes, with no correction. The electrons' responses are plain r²SCAN's. The spectrum is of independent electrons on a finer mesh, with the empty bands raised by HSE06's shift. Tauc's line is fitted where α is 30,000 to 100,000 per cm, and no gap is given where it ends well below the cells' lowest transitions. The index is at 633 nm, from ε∞ in a finite field, with that spectrum's dispersion.", "check_against_measurements": {"summary": "Against measurements on dense films and bulk glasses of oxides and oxynitrides, this method's mean error, and its root-mean-square error in a change, were: density 1% low and 5% (45 cases); Young's modulus 18% low and 21% (29 cases); index 1% high and 3% (34 cases); dielectric constant κ 3% low and 37% (76 cases); Tauc gap 13% low and 23% (31 cases, and 1 with no value). Over amorphous materials of all sorts, they were 1% high and 2% for 50 bond lengths, and 1% high and 13% for 53 coordination numbers. No formation energy or thermal conductivity was compared.", "properties": {"density": {"bar": "met", "least_change_taken_as_resolved": "12%"}, "Young's modulus": {"bar": "missed, with an error in a change of 21% (23% among films), against a bar of 11% and 64% for predicting no change", "least_change_taken_as_resolved": "26%"}, "refractive index": {"bar": "missed, with an error in a change of 4.1% among films, against a bar of 3.5% and 19% for predicting no change", "least_change_taken_as_resolved": "7%"}, "dielectric constant κ": {"bar": "missed, with an error in a change of 37% (45% among films), against a bar of 15% and 90% for predicting no change", "least_change_taken_as_resolved": "57%"}, "Tauc gap": {"bar": "missed, with an error in a change of 23%, against a bar of 9% and 39% for predicting no change", "least_change_taken_as_resolved": "26%"}, "mean bond length": {"bar": "missed, with an error in a change of 2.7% among films, against a bar of 2% and 22% for predicting no change", "least_change_taken_as_resolved": "4%"}, "mean coordination number": {"bar": "missed, with an error in a change of 13% (15% among films), against a bar of 10% and 69% for predicting no change", "least_change_taken_as_resolved": "17%"}}}, "atoms_in_the_cell": {"B": 12, "Ge": 14, "O": 66, "Si": 10}, "density_g_per_cm3": 2.589, "youngs_modulus_gpa": 36.655, "mean_coordination": 3.667, "mean_bond_length_angstrom": 1.608, "formation_energy_ev_per_atom": -2.296, "static_dielectric_constant": 4.054, "refractive_index": 1.497, "tauc_gap_ev": 6.311, "bulk_modulus_gpa": 17.945, "shear_modulus_gpa": 15.805, "electronic_dielectric_constant": 2.21, "hse06_gap_between_levels_at_gamma_ev": 5.943, "failures": [], "structure_from_the_learned_potential": {"cubic_cell_side_angstrom": 11.809, "positions_angstrom": {"B": [[8.988, 10.843, 6.532], [3.93, 11.521, 5.514], [7.33, 0.449, 11.805], [9.806, 8.418, 6.71], [9.058, 1.373, 5.857], [4.991, 10.788, 3.408], [8.165, 5.31, 10.108], [2.376, 0.694, 11.558], [6.268, 3.509, 5.939], [7.179, 1.924, 4.236], [10.174, 4.112, 0.681], [10.942, 8.738, 0.74]], "Ge": [[9.658, 10.641, 10.791], [1.753, 6.859, 6.652], [7.974, 2.677, 1.584], [0.557, 6.32, 9.294], [4.436, 7.969, 5.79], [4.744, 10.929, 0.474], [5.46, 7.119, 8.517], [3.207, 3.417, 11.083], [1.959, 2.527, 8.376], [3.509, 4.294, 6.388], [9.785, 6.625, 2.196], [1.793, 7.828, 11.626], [8.393, 7.992, 9.091], [2.681, 11.428, 8.004]], "O": [[3.099, 11.442, 0.197], [1.775, 6.481, 10.501], [9.102, 4.641, 9.364], [4.932, 3.496, 10.79], [4.277, 5.515, 2.334], [3.891, 11.182, 4.168], [9.913, 8.206, 1.475], [5.986, 0.31, 0.215], [7.293, 4.582, 10.863], [10.701, 3.804, 11.249], [7.479, 4.017, 6.382], [7.862, 1.7, 0.159], [3.013, 7.306, 0.941], [6.167, 5.371, 4.08], [2.804, 4.669, 0.407], [4.896, 9.631, 11.12], [2.31, 3.05, 6.73], [0.337, 8.08, 0.726], [0.03, 4.646, 8.87], [7.64, 10.645, 6.353], [6.227, 10.678, 4.018], [3.571, 4.906, 4.751], [0.387, 1.827, 8.745], [6.203, 2.732, 4.778], [9.951, 5.237, 5.885], [10.162, 5.442, 0.983], [2.788, 11.415, 6.252], [2.429, 3.719, 9.557], [5.077, 5.969, 11.698], [9.284, 7.567, 7.647], [7.945, 1.184, 5.097], [4.095, 7.832, 9.317], [5.152, 0.036, 6.097], [5.408, 9.336, 6.108], [6.737, 8.314, 8.632], [5.174, 6.771, 6.825], [5.143, 3.752, 6.689], [7.094, 4.183, 1.829], [9.786, 9.782, 6.793], [10.414, 7.861, 5.625], [0.767, 7.433, 7.986], [10.594, 0.013, 9.899], [1.037, 11.104, 8.536], [2.787, 5.611, 7.328], [9.561, 0.283, 6.511], [3.099, 1.2, 8.639], [7.375, 1.689, 2.902], [9.652, 2.609, 5.933], [1.189, 0.491, 10.917], [5.644, 5.522, 9.156], [2.73, 8.214, 6.141], [9.217, 9.355, 9.718], [4.842, 10.402, 2.118], [8.122, 11.21, 11.404], [0.646, 6.168, 5.508], [2.832, 1.94, 0.065], [10.782, 9.954, 0.133], [10.822, 6.319, 3.552], [4.491, 7.369, 4.166], [2.3, 9.181, 10.662], [10.856, 6.411, 10.223], [8.522, 4.174, 4.015], [9.674, 3.141, 1.507], [8.127, 6.475, 2.734], [3.793, 10.352, 8.777], [8.12, 6.673, 10.208]], "Si": [[10.88, 6.377, 5.163], [8.919, 4.028, 5.596], [6.209, 10.67, 5.655], [7.449, 5.063, 3.15], [10.598, 4.78, 9.949], [0.327, 0.383, 9.542], [5.717, 4.902, 10.659], [3.782, 9.274, 9.98], [4.612, 5.776, 3.857], [3.781, 5.88, 0.865]]}}, "structure_relaxed_by_dft": {"cubic_cell_side_angstrom": 11.678, "positions_angstrom": {"B": [[8.995, 10.733, 6.595], [3.988, 11.524, 5.393], [7.215, 0.434, 11.57], [9.755, 8.314, 6.745], [9.053, 1.374, 5.861], [5.081, 10.706, 3.339], [8.022, 4.969, 9.924], [2.188, 0.639, 11.448], [6.195, 3.448, 5.884], [7.158, 1.867, 4.21], [10.13, 4.071, 0.642], [10.796, 8.767, 0.788]], "Ge": [[9.498, 10.466, 10.687], [1.756, 6.87, 6.589], [7.927, 2.601, 1.554], [0.501, 6.245, 9.138], [4.454, 7.938, 5.767], [4.685, 10.86, 0.425], [5.403, 6.969, 8.455], [3.011, 3.366, 11.042], [1.794, 2.6, 8.306], [3.45, 4.305, 6.367], [9.689, 6.568, 2.124], [1.743, 7.814, 11.461], [8.354, 7.717, 9.099], [2.647, 11.404, 7.838]], "O": [[3.027, 11.352, 0.253], [1.671, 6.426, 10.389], [8.981, 4.334, 9.167], [4.738, 3.321, 10.742], [4.231, 5.528, 2.323], [3.979, 11.182, 4.045], [9.758, 8.176, 1.463], [5.862, 0.429, 0.1], [7.133, 4.231, 10.651], [10.646, 3.717, 11.079], [7.397, 3.984, 6.33], [7.911, 1.584, 0.152], [3.008, 7.307, 0.867], [6.11, 5.304, 4.061], [2.689, 4.657, 0.479], [4.825, 9.559, 10.944], [2.182, 3.113, 6.66], [0.315, 8.095, 0.721], [0.041, 4.553, 8.635], [7.659, 10.532, 6.354], [6.279, 10.519, 4.009], [3.512, 4.983, 4.754], [0.253, 1.831, 8.686], [6.159, 2.659, 4.73], [9.859, 5.238, 5.827], [10.161, 5.408, 0.921], [2.82, 11.46, 6.091], [2.315, 3.763, 9.498], [5.022, 5.82, 11.552], [9.236, 7.4, 7.622], [7.948, 1.173, 5.089], [4.019, 7.76, 9.146], [5.204, 0.122, 6.019], [5.401, 9.297, 6.162], [6.707, 8.13, 8.648], [5.184, 6.674, 6.734], [5.052, 3.658, 6.619], [6.984, 4.073, 1.798], [9.751, 9.669, 6.958], [10.326, 7.842, 5.596], [0.697, 7.426, 7.88], [10.374, 11.556, 9.637], [0.982, 11.015, 8.262], [2.766, 5.633, 7.336], [9.573, 0.301, 6.533], [2.975, 1.286, 8.57], [7.365, 1.604, 2.879], [9.62, 2.622, 5.93], [1.076, 0.296, 10.737], [5.468, 5.333, 9.037], [2.747, 8.22, 6.1], [9.236, 8.915, 9.954], [4.988, 10.324, 2.041], [7.881, 11.013, 11.079], [0.693, 6.15, 5.42], [2.433, 1.941, 0.121], [10.623, 10.033, 0.28], [10.716, 6.305, 3.493], [4.526, 7.395, 4.122], [2.227, 9.141, 10.447], [10.62, 6.251, 9.982], [8.449, 4.106, 3.971], [9.602, 3.138, 1.496], [8.03, 6.376, 2.635], [3.756, 10.312, 8.602], [7.965, 6.323, 10.084]], "Si": [[10.789, 6.366, 5.099], [8.849, 4.011, 5.559], [6.239, 10.582, 5.645], [7.366, 4.976, 3.102], [10.472, 4.604, 9.724], [0.234, 0.318, 9.348], [5.577, 4.686, 10.529], [3.723, 9.217, 9.789], [4.581, 5.792, 3.837], [3.723, 5.85, 0.853]]}}, "run_times": ["melt and quench on the learned potential PET-MAD-S 1.6 (with VASP's single points, to correct its pressure), 6 runs (99 to 102 atoms): 11,019 to 28,768 s each on 4 vCPUs (AMD EPYC).", "r²SCAN+rVV10 relaxation in VASP, 6 runs (99 to 102 atoms): 891 to 4,475 s each on 16 vCPUs (AMD EPYC, Intel Xeon).", "r²SCAN response to a field in VASP, 4 runs (99 to 102 atoms): 1,111 to 1,359 s each on 16 vCPUs (Intel Xeon).", "r²SCAN+rVV10 force constants in VASP, 4 runs (99 to 102 atoms): 891 to 2,190 s each on 16 vCPUs (AMD EPYC, Intel Xeon).", "r²SCAN+rVV10 elastic constants in VASP, 5 runs (99 to 102 atoms): 2,115 to 3,224 s each on 16 vCPUs (AMD EPYC, Intel Xeon).", "HSE06 levels in VASP, 4 runs (99 to 102 atoms): 195 to 392 s each on 16 vCPUs (AMD EPYC, Intel Xeon).", "r²SCAN optical spectrum in VASP, 4 runs (99 to 102 atoms): 625 to 756 s each on 16 vCPUs (AMD EPYC, Intel Xeon).", "r²SCAN response to a field in VASP (again, by damped steps, as the Born charges had missed their sum rule), 2 runs (99 to 102 atoms): 2,689 to 4,502 s each on 16 vCPUs (AMD EPYC).", "r²SCAN+rVV10 elastic constants in VASP, with no result: 2,264 s on 16 vCPUs (AMD EPYC)."]}